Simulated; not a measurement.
{"formula": "LaCoIn5", "space_group": "P4/mmm", "property": "relaxed structure and formation energy", "method": {"name": "r²SCAN", "program": "dft", "known_error": "On magnetic metals in our tests, it missed measured formation enthalpies by 0.08 eV per atom and volumes by 2% on average."}, "notes": ["A learned potential took the relaxation's first steps, and DFT finished it. No distortion of lower symmetry was looked for, except any that an order of spins or orbitals brings, so the crystal may be unstable against one.", "The hull is built from a list of measured and predicted phases of these elements, in the same method. Most of those were relaxed by a learned potential and then loosely by DFT, which in a few left the potential's cell as it was.", "In our tests the cohesive energies of 22 transition metals missed by 0.4 eV per atom on average, and a compound carries its elements' errors in proportion.", "The states at the Fermi level are averaged over about 0.1 eV.", "A label such as In1 counts that element's sites, in the structure's order.", "The formation energy is relative to double hcp La, ferromagnetic fcc Co (lower in r²SCAN than its usual form) and tetragonal In.", "Our list of phases has no other structure of this formula, so none was compared.", "r²SCAN puts the magnetic metals Cr, Fe and Co too low in energy beside many of their compounds, so one that has been made can seem unstable, most of all where that element is among its competing phases. In our tests, the formation energies of CoSb, Co₂P, Zr₂Co, HfCo₂, FeGe, FeSi and Cr₃Si lay about 0.1 to 0.2 eV per atom above measured ones, but those of Pt's alloys with Cr or Fe (CrPt₃, FePt, FePt₃ and Fe₃Pt) lay about as far below."], "caution": "Some of these results are doubtful; see the notes after them.", "structure": {"cell": {"a": 4.645, "c": 7.644}, "sites": [["La", "1a", 0, 0, 0], ["Co", "1b", 0, 0, 0.5], ["In", "1c", 0.5, 0.5, 0], ["In", "4i", 0, 0.5, 0.3124]], "relaxed_in": "r²SCAN", "before_relaxation": {"source": "a calculated one from the Materials Project", "space_group": "P4/mmm", "cell": {"a": 4.637, "c": 7.64}, "sites": [["La", "1a", 0, 0, 0], ["Co", "1b", 0, 0, 0.5], ["In", "1c", 0.5, 0.5, 0], ["In", "4i", 0, 0.5, 0.313]]}}, "values": {"formation_energy_eV_per_atom": -0.334, "energy_above_hull_meV_per_atom": 16, "cohesive_energy_eV_per_atom": 3.28, "band_gap_eV": 0.0, "states_at_fermi_level_per_eV_per_atom": 0.44, "unenhanced_sommerfeld_coefficient_mJ_per_K2_per_mol_of_atoms": 1.03, "density_g_per_cm3": 7.77, "volume_Å3_per_atom": 23.56, "magnetic_order": "antiferromagnetic", "kind_of_order_is_decided_in_this_method": true, "net_moment_μB_per_formula_unit": 0.0, "dimensions_of_bonding": 3, "is_polar": false, "nearest_neighbours_Å": {"Co–In": 2.73, "La–In": 3.28}, "neighbours": {"La": "12 In (4 at 3.28 and 8 at 3.33 Å)", "Co": "8 In at 2.73 Å [cube]", "In1": "4 La at 3.28 Å and 8 In at 3.33 Å [cuboctahedron]", "In2": "2 Co at 2.73 Å, 7 In (1 at 2.87, 4 at 3.28 and 2 at 3.33 Å) and 2 La at 3.33 Å"}, "shortest_distances_of_other_pairs_Å": {"La–Co": 3.82}, "lowest_mixture_of_other_formulas": [{"formula": "LaIn6", "space_group": "P4/nbm", "share_of_atoms": 0.667, "formation_energy_eV_per_atom": -0.353, "structure_is_by_analogy": true}, {"formula": "LaIn3", "space_group": "P6_3/mmc", "share_of_atoms": 0.191, "formation_energy_eV_per_atom": -0.598, "structure_is_by_analogy": true}, {"formula": "Co", "share_of_atoms": 0.143}], "energy_above_that_mixture_meV_per_atom": 16}, "notes_on_the_results": {"notes": ["The relaxed crystal is itself among the listed phases, one from the Materials Project, and the Materials Project or the COD lists a sample in its space group.", "Only some starts reach its moments, and DFT often gives such a metal moments that the real one lacks, so this one's may not be real."]}, "run_times": {"relaxation_and_ground_state": ["r²SCAN single point, 11 runs: from 6 s (7 atoms, 192 k-points, light settings) to 1.8 min (14 atoms, 96 k-points, spin-polarised, light settings) on 4 vCPUs, summing to 6.7 min.", "r²SCAN single point (28 atoms, 64 k-points, spin-polarised, light settings): 27 s on 16 vCPUs (AMD EPYC).", "r²SCAN single point (14 atoms, 256 k-points, spin-polarised): 6 s on one H100 GPU.", "r²SCAN relaxation (7 atoms, 216 k-points, spin-polarised, 5 steps): 10 s on one H100 GPU.", "r²SCAN relaxation, 2 runs (spin-polarised): 30 s (14 atoms, 147 k-points, 4 steps) and 43 s (7 atoms, 216 k-points, 5 steps) on 16 vCPUs (AMD EPYC).", "r²SCAN single point with band energies (14 atoms, 256 k-points, bands at 70 k-points, spin-polarised): 9 s on one H100 GPU.", "Together these used 53 vCPU-minutes and 25 s of an H100."]}}